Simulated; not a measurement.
{"formula": "LaFe2Br8", "space_group": "Cm", "property": "electric field gradients and quadrupole couplings", "method": {"name": "r²SCAN+U+rVV10 (U = 2.5 eV on Fe)", "program": "dft", "known_error": "In our tests on 74 crystals, none a known magnet or with a U, 83 quadrupole couplings lay typically 10% from the measured ones, but small ones can be far off, and in four salts with nearly degenerate d orbitals Fe's Mössbauer splittings were mostly 1.6 to 3 times too large."}, "notes": ["The gradients are for atoms at rest. Vzz is the tensor's principal value of largest size. A coupling is the size of eQVzz/h, for the isotope's tabulated quadrupole moment Q (Stone, IAEA, INDC(NDS)-0833, 2021). A site's number counts its element's sites in the structure's order.", "The gradients are those of the magnetic state, whose order, uneven filling of the orbitals or slight distortion can give a site a gradient or an asymmetry that the structure's symmetry forbids. Where it makes a site's atoms differ, the largest is given. An NQR line leaves out the hyperfine field of that order, which would split it.", "The remaining notes are on the crystal's structure and ground state.", "In our tests on five chlorides and bromides, the gap in r²SCAN with a U was up to 1.5 eV too narrow.", "r²SCAN+U+rVV10 can choose the wrong magnetic order, or give one to a crystal that really has none.", "With a U, an order of the d orbitals can distort a crystal far more than it really does."], "caution": "The crystal's structure or ground state is in some doubt; see the notes after the results.", "values": {"sites": {"La": {"Vzz_1e21_V_per_m2": -4.96, "asymmetry": 0.64, "isotope": "139La", "quadrupole_coupling_size_MHz": 24.7, "highest_NQR_line_MHz": 5.06}, "Fe1": {"Vzz_1e21_V_per_m2": 15.5, "asymmetry": 0.46}, "Fe2": {"Vzz_1e21_V_per_m2": -4.65, "asymmetry": 0.33}, "Br1": {"Vzz_1e21_V_per_m2": 17.3, "asymmetry": 0.39, "Vzz_axis": "towards a neighbouring Fe", "isotope": "79Br", "quadrupole_coupling_size_MHz": 129, "highest_NQR_line_MHz": 66.2}, "Br2": {"Vzz_1e21_V_per_m2": 20.0, "asymmetry": 0.06, "Vzz_axis": "towards a neighbouring Fe", "isotope": "79Br", "quadrupole_coupling_size_MHz": 149, "highest_NQR_line_MHz": 74.8}, "Br3": {"Vzz_1e21_V_per_m2": 20.6, "asymmetry": 0.02, "Vzz_axis": "towards a neighbouring Fe", "isotope": "79Br", "quadrupole_coupling_size_MHz": 154, "highest_NQR_line_MHz": 77.0}, "Br4": {"Vzz_1e21_V_per_m2": 21.9, "asymmetry": 0.33, "Vzz_axis": "towards a neighbouring Fe", "isotope": "79Br", "quadrupole_coupling_size_MHz": 164, "highest_NQR_line_MHz": 83.3}, "Br5": {"Vzz_1e21_V_per_m2": 13.6, "asymmetry": 0.58, "Vzz_axis": "towards a neighbouring Fe", "isotope": "79Br", "quadrupole_coupling_size_MHz": 102, "highest_NQR_line_MHz": 53.6}, "Br6": {"Vzz_1e21_V_per_m2": 19.6, "asymmetry": 0.65, "Vzz_axis": "towards a neighbouring Fe", "isotope": "79Br", "quadrupole_coupling_size_MHz": 146, "highest_NQR_line_MHz": 78.0}}}, "structure": {"cell": {"a": 13.937, "b": 7.876, "c": 6.675, "beta": 95.21}, "sites": [["La", "2a", 0, 0, 0], ["Fe", "2a", 0.184, 0, 0.6555], ["Fe", "2a", 0.8086, 0, 0.3871], ["Br", "2a", 0.171, 0, 0.2811], ["Br", "2a", 0.3449, 0, 0.794], ["Br", "2a", 0.6514, 0, 0.2523], ["Br", "2a", 0.8091, 0, 0.7441], ["Br", "4b", 0.0828, 0.2468, 0.7506], ["Br", "4b", 0.3974, 0.2641, 0.2755]], "relaxed_in": "r²SCAN+U+rVV10 (U = 2.5 eV on Fe)", "starting_structure": "a calculated one from the Alexandria database"}, "ground_state": {"method": "r²SCAN+U+rVV10", "program": "dft", "energy_above_hull_meV_per_atom": 126, "magnetic_order": "antiferromagnetic"}, "notes_on_the_results": {"notes": ["By Löwdin's projections, Br2's p orbital along the axis of Vzz holds 1.75 electrons, and the two across it 1.93 each on average; Br3's p orbital along the axis of Vzz holds 1.70 electrons, and the two across it 1.87 each on average; Br4's p orbital along the axis of Vzz holds 1.70 electrons, and the two across it 1.86 each on average. These counts move charge from anions to cations, so they compare only between sites with like neighbours, and to about 0.03 electron. In our tests an imbalance of under 0.2 electron followed the gradient poorly.", "The remaining notes are on the crystal's structure and ground state.", "The crystal's relaxation began in space group C2/m with 11 atoms in the primitive cell, and didn't keep that symmetry.", "The electrons with a U may settle in several states, and this is the lowest that a search found in this cell."]}, "run_times": {"this_property": ["r²SCAN+U+rVV10 single point with electric field gradients (22 atoms, 60 k-points, spin-polarised): 33 s on 16 vCPUs (AMD EPYC).", "r²SCAN+U+rVV10 single point (22 atoms, 60 k-points, spin-polarised): 88 s on 16 vCPUs (Intel Xeon).", "Together these used 32 vCPU-minutes."]}}